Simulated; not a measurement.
{"formula": "CeNCl", "space_group": "R-3m", "property": "spin–orbit splittings at the band edges", "method": {"name": "r²SCAN with spin–orbit coupling", "program": "dft", "known_error": "In our tests on 11 semiconductors with no atom heavier than tellurium, r²SCAN's split-off energies were typically 5% under the measured ones (in Carrier and Wei, arXiv:cond-mat/0403409), while its gaps are usually too narrow, and its spin splittings have had only one test against measurement (Sakano et al., arXiv:1205.3005)."}, "notes": ["The bands, and so the gap, were made self-consistent with spin–orbit coupling, with no atom moved.", "The crystal has an inversion, which with time reversal keeps every level twofold, so no band's spins are split.", "Coordinates of k are in the reciprocal axes of the conventional cell.", "The remaining notes are on the crystal's structure and ground state.", "The gap in r²SCAN+rVV10 is typically 20 to 30% too narrow, by our tests."], "caution": "The crystal's structure or ground state is in some doubt; see the notes after the results.", "structure": {"cell": {"a": 3.891, "c": 28.073}, "sites": [["Ce", "6c", 0, 0, 0.2175], ["N", "6c", 0, 0, 0.1363], ["Cl", "6c", 0, 0, 0.385]], "relaxed_in": "r²SCAN+rVV10", "starting_structure": "a calculated one from the Alexandria database"}, "values": {"r²SCAN_gap_without_the_coupling_eV": 1.22, "r²SCAN_gap_with_the_coupling_eV": 1.16, "valence_top_at": "near k = (0.33, 0.33, 0.33)", "conduction_bottom_at": "Γ", "valence_spin_splitting_meV": 0, "valence_spin_splitting_coefficient_α_eV_Å": 0, "conduction_spin_splitting_meV": 0, "conduction_spin_splitting_coefficient_α_eV_Å": 0}, "ground_state": {"method": "r²SCAN+rVV10", "program": "dft", "energy_above_hull_meV_per_atom": 61, "magnetic_order": "none"}, "notes_on_the_results": {"notes": ["Without the coupling, neither edge is a threefold level that lies clear of the other bands, so no split-off energy is given.", "The remaining notes are on the crystal's structure and ground state.", "The crystal lies 61 meV per atom above another structure of this formula, one built by analogy with a form of UNCl, in space group P4/nmm."]}, "run_times": {"this_property": ["r²SCAN single point, 2 runs (6 atoms): 13 s (100 k-points) and 20 s (432 k-points) on 4 vCPUs (Intel Xeon).", "r²SCAN single point with band energies, 2 runs (6 atoms, 100 k-points): 20 s (bands at 61 k-points) and 20 s (bands at 43 k-points) on 4 vCPUs (Intel Xeon).", "r²SCAN+SOC single point with band energies (6 atoms, 100 k-points, with a search for the band edges over many further k-points): 6 s on 16 vCPUs (Intel Xeon).", "Together these used 6.5 vCPU-minutes."]}}